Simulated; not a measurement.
{"formula": "Cu2ZnSiS4", "space_group": "Pmn2_1", "property": "formation and cohesive energy", "units": {"formation energy": "eV per atom", "cohesive energy": "eV per atom"}, "notes": ["The measured volume is a single paper's, mostly at room temperature, and other papers' can differ from it by 1 or 2%.", "These energies are for 0 K, without zero-point motion, and without spin–orbit coupling unless their method names it.", "The starting structure is a measured one from the Crystallography Open Database, with 16 atoms in the primitive cell.", "A method without structure_from relaxed the crystal itself. Its time sums all of its runs on this crystal, with any search of magnetic orders. A method with structure_from starts from that ground state, whose runs its time leaves out, and so does one with relaxed_again_from, which then relaxes the crystal by its own method. Runs on elements and free atoms, which many crystals share, are mostly left out too. Machines differ, so like runs' times can differ severalfold. K-points are counted before symmetry."], "calculated": {"the local density approximation": [{"method": "LDA", "program": "our DFT code", "notes": ["Its PAW files were made for PBE, and in tests two programs' LDA formation energies typically differed by 0.01 eV per atom, and by 0.02 in oxides."], "values": {"formation energy": -0.622}, "volume_above_measured_percent": -6.8, "vCPU_hours": 0.074, "longest_run": "Our DFT code, LDA single point with band energies (16 atoms, 36 k-points, bands at 72 k-points): 20 s on 4 vCPUs (AMD EPYC)"}], "GGAs": [{"method": "BLYP", "program": "our DFT code", "values": {"formation energy": -0.578}, "volume_above_measured_percent": 7.0, "vCPU_hours": 0.14, "longest_run": "Our DFT code, BLYP relaxation (16 atoms, 36 k-points, 6 steps): 16 s on 4 vCPUs (AMD EPYC)"}, {"method": "PBE", "program": "VASP 6.6.1", "values": {"formation energy": -0.555}, "volume_above_measured_percent": 0.8}, {"method": "PBE", "program": "our DFT code", "values": {"formation energy": -0.557}, "volume_above_measured_percent": 0.7, "vCPU_hours": 0.096, "longest_run": "Our DFT code, PBE single point with band energies (16 atoms, 36 k-points, bands at 72 k-points): 27 s on 4 vCPUs (AMD EPYC)"}, {"method": "PBEsol", "program": "our DFT code", "values": {"formation energy": -0.589}, "volume_above_measured_percent": -4.0, "vCPU_hours": 0.08, "longest_run": "Our DFT code, PBEsol single point with band energies (16 atoms, 36 k-points, bands at 72 k-points): 23 s on 4 vCPUs (AMD EPYC)"}, {"method": "PBEsol", "program": "VASP 6.6.1", "values": {"formation energy": -0.587}, "volume_above_measured_percent": -3.8}, {"method": "revPBE", "program": "our DFT code", "values": {"formation energy": -0.504}, "volume_above_measured_percent": 3.4, "vCPU_hours": 0.096, "longest_run": "Our DFT code, revPBE single point with band energies (16 atoms, 36 k-points, bands at 72 k-points): 27 s on 4 vCPUs (AMD EPYC)"}, {"method": "RPBE", "program": "our DFT code", "values": {"formation energy": -0.499}, "volume_above_measured_percent": 4.4, "vCPU_hours": 0.083, "longest_run": "Our DFT code, RPBE single point with band energies (16 atoms, 36 k-points, bands at 72 k-points): 21 s on 4 vCPUs (AMD EPYC)"}], "GGAs with dispersion forces": [{"method": "BEEF-vdW", "program": "VASP 6.6.1", "values": {"formation energy": -0.562}, "volume_above_measured_percent": 2.7}, {"method": "optB86b-vdW", "program": "VASP 6.6.1", "values": {"formation energy": -0.591}, "volume_above_measured_percent": -1.2}, {"method": "optB88-vdW", "program": "VASP 6.6.1", "values": {"formation energy": -0.614}, "volume_above_measured_percent": 0.7}, {"method": "PBE+D3", "program": "our DFT code", "values": {"formation energy": -0.568}, "volume_above_measured_percent": -3.3, "vCPU_hours": 0.078, "longest_run": "Our DFT code, PBE+D3 single point with band energies (16 atoms, 36 k-points, bands at 72 k-points): 20 s on 4 vCPUs (AMD EPYC)"}, {"method": "rev-vdW-DF2", "program": "VASP 6.6.1", "values": {"formation energy": -0.599}, "volume_above_measured_percent": -0.8}, {"method": "revPBE+D3", "program": "our DFT code", "values": {"formation energy": -0.549}, "volume_above_measured_percent": -5.0, "vCPU_hours": 0.09, "longest_run": "Our DFT code, revPBE+D3 single point with band energies (16 atoms, 36 k-points, bands at 72 k-points): 26 s on 4 vCPUs (AMD EPYC)"}, {"method": "rVV10", "program": "VASP 6.6.1", "values": {"formation energy": -0.586}, "volume_above_measured_percent": 2.1}, {"method": "vdW-DF-cx", "program": "VASP 6.6.1", "values": {"formation energy": -0.584}, "volume_above_measured_percent": -2.6}, {"method": "vdW-DF2", "program": "VASP 6.6.1", "values": {"formation energy": -0.619}, "volume_above_measured_percent": 9.6}, {"method": "vdW-DF3-opt2", "program": "VASP 6.6.1", "values": {"formation energy": -0.603}, "volume_above_measured_percent": -1.3}], "meta-GGAs": [{"method": "LAK", "program": "VASP 6.6.1", "values": {"formation energy": -0.724}, "volume_above_measured_percent": 2.6}, {"method": "MS2", "program": "VASP 6.6.1", "values": {"formation energy": -0.519}, "volume_above_measured_percent": -2.2}, {"method": "OFR2", "program": "VASP 6.6.1", "notes": ["In our tests this functional took one or more elements, which it isn't run on, to energies that seem too low by over 0.1 eV per atom. A compound could do the same."], "values": {"formation energy": -0.597}, "volume_above_measured_percent": -3.2}, {"method": "revTPSS", "program": "VASP 6.6.1", "notes": ["In our tests this functional took one or more elements, which it isn't run on, to energies that seem too low by over 0.1 eV per atom. A compound could do the same."], "values": {"formation energy": -0.464}, "volume_above_measured_percent": -1.6}, {"method": "r²SCAN", "program": "our DFT code", "values": {"formation energy": -0.678, "cohesive energy": 3.9}, "volume_above_measured_percent": -1.9, "vCPU_hours": 0.12, "longest_run": "Our DFT code, r²SCAN single point (16 atoms, 36 k-points, spin-polarised): 30 s on 4 vCPUs (AMD EPYC)"}, {"method": "r²SCAN", "program": "VASP 6.6.1", "values": {"formation energy": -0.682, "cohesive energy": 3.89}, "volume_above_measured_percent": -1.9}, {"method": "r²SCAN", "program": "ABINIT 10.8.3", "values": {"formation energy": -0.681}, "volume_above_measured_percent": -1.7}, {"method": "r²SCAN+D3", "program": "our DFT code", "values": {"formation energy": -0.674}, "volume_above_measured_percent": -3.6, "vCPU_hours": 0.13, "longest_run": "Our DFT code, r²SCAN+D3 single point (16 atoms, 150 k-points): 22 s on 4 vCPUs (AMD EPYC)"}, {"method": "r²SCAN+D4", "program": "our DFT code", "values": {"formation energy": -0.685}, "volume_above_measured_percent": -3.1, "vCPU_hours": 0.15, "longest_run": "Our DFT code, r²SCAN+D4 single point (16 atoms, 150 k-points): 21 s on 4 vCPUs (AMD EPYC)"}, {"method": "r²SCAN+rVV10", "program": "our DFT code", "values": {"formation energy": -0.679, "cohesive energy": 4.06}, "volume_above_measured_percent": -3.0, "vCPU_hours": 0.21, "longest_run": "Our DFT code, r²SCAN+rVV10 single point (16 atoms, 36 k-points, spin-polarised): 58 s on 4 vCPUs (AMD EPYC 7R43)"}, {"method": "r²SCAN-L", "program": "VASP 6.6.1", "notes": ["In our tests this functional took one or more elements, which it isn't run on, to energies that seem too low by over 0.1 eV per atom. A compound could do the same."], "values": {"formation energy": -0.628}, "volume_above_measured_percent": -1.3}, {"method": "SCAN", "program": "VASP 6.6.1", "values": {"formation energy": -0.667}, "volume_above_measured_percent": -2.7}], "hybrid functionals": [{"method": "B3LYP", "program": "our DFT code", "values": {"formation energy": -0.714}, "volume_above_measured_percent": 5.1, "vCPU_hours": 0.44, "longest_run": "Our DFT code, B3LYP relaxation (16 atoms, 3×3×3 k-mesh, 6 steps): 45 s on 16 vCPUs (AMD EPYC)"}, {"method": "HSE06", "program": "our DFT code", "values": {"formation energy": -0.702}, "volume_above_measured_percent": 0.4, "vCPU_hours": 0.43, "longest_run": "Our DFT code, r²SCAN single point (16 atoms, 150 k-points): 40 s on 4 vCPUs (Intel Xeon Platinum 8375C)"}, {"method": "HSE06+D3", "program": "our DFT code", "values": {"formation energy": -0.695}, "volume_above_measured_percent": -3.9, "vCPU_hours": 0.65, "longest_run": "Our DFT code, r²SCAN+rVV10 single point (16 atoms, 36 k-points, spin-polarised): 58 s on 4 vCPUs (AMD EPYC 7R43)"}, {"method": "HSEsol", "program": "our DFT code", "values": {"formation energy": -0.726}, "volume_above_measured_percent": -3.1, "vCPU_hours": 1.1, "longest_run": "Our DFT code, HSEsol relaxation (16 atoms, 3×3×3 k-mesh, 4 steps): 2.2 min on 16 vCPUs (AMD EPYC)"}, {"method": "PBE0", "program": "our DFT code", "values": {"formation energy": -0.711}, "volume_above_measured_percent": 0.2, "vCPU_hours": 0.81, "longest_run": "Our DFT code, PBE0 relaxation (16 atoms, 3×3×3 k-mesh, 5 steps): 93 s on 16 vCPUs (AMD EPYC)"}, {"method": "r²SCAN0", "program": "our DFT code", "values": {"formation energy": -0.795}, "volume_above_measured_percent": -1.1, "vCPU_hours": 0.57, "longest_run": "Our DFT code, r²SCAN0 single point with band energies (16 atoms, 36 k-points, bands at 1 k-point): 51 s on 16 vCPUs (Intel Xeon)"}, {"method": "r²SCANh", "program": "our DFT code", "values": {"formation energy": -0.726}, "volume_above_measured_percent": -1.6, "vCPU_hours": 0.52, "longest_run": "Our DFT code, r²SCANh single point with band energies (16 atoms, 36 k-points, bands at 1 k-point): 46 s on 16 vCPUs (Intel Xeon)"}]}, "without_a_value": [{"methods": ["AM05 in VASP"], "why": "It ran, and gave no value of this that we count. Its report says: Elemental S couldn't be calculated in AM05, so there is no formation energy."}]}